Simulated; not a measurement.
{"formula": "As2O5", "space_group": "P4_12_12", "property": "point defect", "of": {"defect": "W on As's site", "site": ["As", "4a", 0.0978, 0.0978, 0]}, "method": {"name": "DD-RSH-CAM supercell at one k-point, with the atoms held where r²SCAN left them after a search in PBEsol, and corrected for its size", "program": "VASP 6.6.1, with our DFT code for the band gap and the permittivities, and pydefect 0.10.1 for the correction", "known_error": "Seventeen donors' levels were 0.19 eV from measured ones on average, but the six deeper than 0.1 eV were 0.4 off and the worst 1.7."}, "notes": ["Charges from +1 to −1 were calculated, in a supercell of 84 atoms whose images lie 9.8 Å apart. There, at one mean-value k-point, away from Γ, VASP relaxed twelve defect structures with PBEsol, and then, with r²SCAN, the best at each charge that the defect held. A relaxation stops, often at its first step in the second functional, once it is predicted to gain under 4 meV more in the first or 8 meV in the second, and that gain is counted. One that runs out of steps may have up to 50 meV left. The size correction (after Kumagai and Oba) uses a static permittivity of 8.1 to 10.7 by axis. Of two sites it is on the one that is lowest at a charge of +1, by 0.63 eV in PBEsol. Its other charges were started only there, and on another site its levels may differ.", "VASP then ran DD-RSH-CAM on three of the defect's structures and on the perfect cell, with the atoms held. Those are the states that were stable in r²SCAN or might become so, with any other spin that lay lowest in PBEsol but that neither of the two could hold, and the hybrid hasn't tested any other charge. The valence-band top is the perfect cell's highest level, moved by r²SCAN's step from its k-point to the true top, and the gap of 5.8 eV is DD-RSH-CAM's by our DFT code. DD-RSH-CAM's share of exact exchange falls from 100% at short range to 30% at long range, which is the inverse of the crystal's electronic permittivity, and is half way between at 0.3 Å.", "Only the nearest neighbours are listed, so longer bonds may be left out.", "In our tests on nine oxides of Zn, Cd or main-group metals, DD-RSH-CAM's gap was always wider than the measured one, by 0.7 eV on average. So this gap may be too wide, and levels may lie nearer one edge or both than is given.", "The remaining notes are on the crystal's structure and ground state.", "A measured crystal that otherwise matches it is reported with a distortion to a lower symmetry, which the calculated one lacks.", "The gap in r²SCAN is typically 20 to 30% too narrow, by our tests."], "caution": "Some of these results are doubtful; see the notes after them.", "values": {"host_band_gap_eV": 5.84, "stable_charges": [1, 0], "further_charges_may_be_stable": true, "transition_levels": [{"charges": "+1/0", "above_valence_band_eV": 4.04, "below_conduction_band_eV": 1.8}]}, "structure": {"cell": {"a": 8.609, "c": 4.634}, "sites": [["As", "4a", 0.0978, 0.0978, 0], ["As", "4a", 0.7159, 0.7159, 0], ["O", "4a", 0.4444, 0.4444, 0], ["O", "8b", 0.0244, 0.7552, 0.6742], ["O", "8b", 0.1554, 0.264, 0.7692]], "relaxed_in": "r²SCAN", "starting_structure": "a measured one from the Crystallography Open Database"}, "ground_state": {"method": "r²SCAN", "program": "our DFT code", "energy_above_hull_meV_per_atom": 0, "magnetic_order": "none"}, "notes_on_the_results": {"notes": ["As the Fermi level rises through the gap, the defect's charge goes from +1 to 0. (+1/0) lies 4.04 eV above the valence-band top and 1.80 eV below the conduction-band bottom. No negative state was found to be stable in the gap (but no starting structure put a second electron into the first one's distortion).", "Counting from the valence-band top, the study from r²SCAN's energies, in HSE06's gap of 3.7 eV, has (+1/0) at 2.79 eV. That puts (+1/0) 0.89 eV below HSE06's conduction-band bottom. That study's energy at a charge of 0 isn't plain r²SCAN's, whose self-interaction tends to spread a carrier. The trapped electron's energy is taken from its orbital, as calculated in the same structure without that carrier.", "At a charge of +1, it has 6 O at 1.85 to 1.92 Å, where As had 6 O at 1.79 to 1.85 Å. At a charge of 0, with one unpaired electron and 88% of the atoms' spin on one W, it has 6 O at 1.86 to 1.97 Å, where As had 6 O at 1.79 to 1.85 Å.", "At a charge of 0, DD-RSH-CAM leaves a force of 0.8 eV/Å, net of any in the perfect cell, on an atom, so that state might gain up to some tenths of an eV by relaxing. With self-interaction taken out, the study in r²SCAN traps an electron 0.89 eV from the conduction-band bottom, at a charge of 0. Methods can differ by half an eV or more on such a carrier, even on one structure.", "Where W has a partly filled d or f shell, its levels are less sure, since its structures and spins come from semilocal functionals, and a hybrid too can misplace such a shell. At a charge of −1 the extra electrons spread widely from each of the search's usual starting structures that settled in PBEsol, whose conduction band lies too low. So four distorted starting structures were relaxed again at a k-point where that band lies 0.88 eV higher. The lowest structure that kept those electrons localised was relaxed in r²SCAN at the usual k-point, and kept them there too."]}, "run_times": {"this_property": ["Our DFT code, r²SCAN DFPT permittivity and Born charges with their ground state (28 atoms, 54 k-points, further k-points of its own for the field's response): 47 s on 16 vCPUs (AMD EPYC).", "Our DFT code, RPA@r²SCAN dielectric matrix at one q-point with its ground state (28 atoms, 2 k-points, 1,433 empty bands, 150 eV screening cutoff): 47 s on 16 vCPUs (AMD EPYC).", "Our DFT code, DD-RSH-CAM single point (28 atoms, 45 k-points): 2.0 min on 16 vCPUs (AMD EPYC).", "Our DFT code, r²SCAN single point (28 atoms, 24 k-points): 13 s on 4 vCPUs (AMD EPYC).", "Our DFT code, HSE06 single point (28 atoms, 45 k-points): 75 s on 16 vCPUs (AMD EPYC).", "Our DFT code, r²SCAN single point with band energies (28 atoms, 64 k-points, bands at 4 k-points): 26 s on 4 vCPUs (AMD EPYC).", "Our DFT code, r²SCAN DFPT Γ-point phonons, permittivity and Born charges with their ground state (28 atoms, 54 k-points, further k-points of its own for the field's response): 1.9 min on 16 vCPUs (AMD EPYC).", "pydefect, finite-size charge corrections, 20 runs: 2 to 5 s each on 4 vCPUs, summing to 55 s.", "Its runs, timed or not, include those on the perfect crystal, and the semilocal search for the defect's structures."]}}